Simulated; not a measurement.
{"formula": "YNi2Al3", "space_group": "P6/mmm", "property": "dilute substitutional solute", "of": {"solute": "Sc"}, "method": {"name": "r²SCAN supercell, relaxed in a fixed cell and corrected for its strain", "program": "dft", "known_error": "In pure non-magnetic metals, plain r²SCAN missed 22 measured heats of solution by 0.13 eV on average and up to 0.5, 32 changes of volume by 0.6 Å³ and up to 3.8, with transition metals' the worst, and 18 bindings with a vacancy by 0.07 eV and up to 0.2, and all three heats at saturation were 0.3 to 0.7 eV too high; no compound was checked."}, "notes": ["One atom of Sc took the place of one of Y or Al or Ni in a supercell of 54 atoms that repeats every 9.8 Å, and the atoms were relaxed in the fixed cell. Each of five unlike sites was calculated.", "An element's sites are numbered in the order in which the structure lists them."], "structure": {"cell": {"a": 8.975, "c": 4.047}, "sites": [["Y", "1a", 0, 0, 0], ["Y", "2d", "1/3", "2/3", 0.5], ["Ni", "6l", 0.1809, 0.3618, 0], ["Al", "3f", 0.5, 0, 0], ["Al", "6k", 0.2971, 0, 0.5]], "relaxed_in": "r²SCAN", "starting_structure": "a calculated one from the Materials Project"}, "values": {"replaces": "Y", "site": ["Y", "1a", 0, 0, 0], "heat_of_solution_from_its_element_eV": -0.88, "chemical_potential_of_the_replaced_atom_for_that_heat_from_its_element_eV": -0.92, "heat_of_solution_at_saturation_eV": 0.01, "change_of_volume_Å3_per_solute_atom": -5.0}, "ground_state": {"method": "r²SCAN", "program": "dft", "energy_above_hull_meV_per_atom": 0, "magnetic_order": "none"}, "notes_on_the_results": {"notes": ["Its heat of solution on Y1 is −0.88 eV, counted from hcp Sc (space group P6_3/mmc, ferromagnetic in r²SCAN, unlike the real metal; the moments lower that metal by about 40 meV per Sc atom), so dissolving it gives off heat. That is for the growth of the host that favours the solute most, with a chemical potential, counted from the element at 0 K, of −0.92 eV for Y, in equilibrium with solid Ni₂Al₃ from the Materials Project. The heat would be −0.52 eV on Y2, 0.17 eV on Al1, 0.27 eV on Al2 and 1.80 eV on Ni, in the growth that favours each. So those differences needn't be site preferences. The Sc prefers the site of Y1 to that of Al1 by 1.48 eV where the host is grown poorest in Y, the site of Y1 to that of Al1 by 0.55 eV where it is poorest in Al, and the site of Y1 to that of Al1 by 1.55 eV where it is poorest in Ni. At saturation the heat on Y1 is 0.01 eV, with chemical potentials, counted from the elements at 0 K, of −0.59 eV for Sc and −0.61 eV for Y, in equilibrium with solid NiAl from the Materials Project and solid ScNiAl₂ from the Materials Project. With little or no cost even then, it may dissolve far beyond the dilute limit, or form a compound that isn't listed.", "With the Sc on Y1, relaxing moves the nearest atoms: 6 Ni by 0.07 Å inwards; 12 Al by 0.01 Å inwards. The Sc stays on the site, and as nearest neighbours has 6 Ni at 2.74 Å and 12 Al at 3.33 Å. By the cell's stress and the host's bulk modulus, each atom of Sc would shrink the crystal by 5.0 Å³, or 32% of a mean atom's volume. The Sc has next to no moment.", "On Y2 the Sc would change the volume by −5.3 Å³, and has 6 Ni at 3.10 Å and 12 Al at 3.14 to 3.27 Å. On Al1 it would change the volume by +9.4 Å³, and has 4 Ni at 2.55 Å and 4 Al at 2.80 Å. On Al2 it would change the volume by +9.2 Å³, and has 4 Ni at 2.54 Å and 4 Al at 2.77 Å. On Ni it would change the volume by +17.3 Å³, and has 6 Al at 2.65 to 2.69 Å, 2 Ni at 2.92 Å and 3 Y at 3.06 to 3.17 Å.", "No site between the atoms was calculated. Each cell was relaxed again after the Sc had been pushed 0.3 Å off its place, so that no symmetry could hold it. That gained no more than 0.02 eV. A lower form may still have been missed. Zero-point motion and the entropy of vibrations are left out."]}, "run_times": {"this_property": ["Choice of a supercell: 3 s on 16 vCPUs (AMD EPYC).", "r²SCAN single point, 13 runs: from 47 s (54 atoms, 176 k-points) to 3.3 min (54 atoms, 3×3×3 k-mesh, spin-polarised) on 16 vCPUs, summing to 21 min.", "r²SCAN relaxation in a fixed cell, 15 runs (54 atoms, 3×3×3 k-mesh): from 16 s (4 steps) to 64 s (5 steps) on 16 vCPUs (AMD EPYC), summing to 10 min.", "Together these used 8.5 vCPU-hours.", "Its runs, timed or not, include those on the perfect crystal, but not any shared ones behind its elements' energies and its competing phases."]}}